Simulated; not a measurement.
{"formula": "MgMnNi4", "space_group": "F-43m", "property": "orbital make-up of the electronic states", "method": {"name": "r²SCAN, with Löwdin's projections of the states", "program": "our DFT code", "known_error": "In our tests on 61 crystals, our DFT code and VASP agreed within 0.05 eV on a centre and 1 point on a share nine times in ten, but another choice of orbitals often changes a share by 10 to 60% of itself, and typically moves a centre by 0.1 eV, or by 0.3 for an early metal's d and 0.7 for a metal's p."}, "notes": ["Our DFT code projects the states on free atoms' orbitals, made orthogonal by Löwdin's method, and our own script averages over energy, so counts and shares are approximate.", "A shell's centre is the mean energy of the middle 80% of its filled states, over all its element's atoms, and its marks are the means around their 10% and 90% points. Its count includes its share of the bonds, so a formally empty shell has one too.", "Energies are from the Fermi level, and states are counted down to −12 eV. A shell may have gaps between its marks, so its centre is a mean and needn't be a level. Weight in a distant band can pull a mark far out, and the centre too.", "Densities of states are of both spins, and are converged to about 5%, except beside narrow peaks and in dips. Those at the Fermi level are averaged over about 0.1 eV, so beside a steep edge they take in its tail.", "The rest of the states lies in shells that aren't named, such as most elements' outer s, or in no orbital, as between the atoms. Most metals' empty p shells aren't projected on, so their neighbours' counts and shares take in part of that weight.", "The remaining notes are on the crystal's structure and ground state.", "r²SCAN can give a metal moments that are too large, or that the real one lacks, and can choose the wrong order."], "structure": {"cell": {"a": 6.675}, "sites": [["Mg", "4a", 0, 0, 0], ["Mn", "4c", 0.25, 0.25, 0.25], ["Ni", "16e", 0.625, 0.625, 0.625]], "relaxed_in": "r²SCAN", "starting_structure": "a calculated one from the Alexandria database"}, "values": {"filled_shells": {"Mn 3d": {"electrons_per_atom": 5.6, "centre_eV": -3.04, "lower_mark_eV": -4.4, "upper_mark_eV": -1.3}, "Ni 3d": {"electrons_per_atom": 8.9, "centre_eV": -2.1, "lower_mark_eV": -3.9, "upper_mark_eV": -0.6}}, "states_at_the_fermi_level_per_eV_per_atom": 0.74, "mean_states_per_eV_per_atom_in_ranges_from_the_fermi_level": {"−1.5 to 0 eV": 1.62, "−0.3 to 0 eV": 0.68, "0 to 0.3 eV": 0.73, "0 to 1.5 eV": 0.54}, "shares_at_the_fermi_level_percent": {"Ni 3d": 74, "Mn 3d": 7, "the rest": 19}, "states_at_the_fermi_level_per_eV_per_atom_of_its_element": {"Mn 3d": 0.29, "Ni 3d": 0.82}}, "ground_state": {"method": "r²SCAN", "program": "our DFT code", "energy_above_hull_meV_per_atom": 36, "magnetic_order": "ferromagnetic"}, "notes_on_the_results": {"notes": ["Within 1.5 eV of the Fermi level the density of states, per eV and atom and averaged over about 0.1 eV, is highest (2.85) at −1.30 eV. It stays above half of that from −2.28 to −1.02 eV, which reaches beyond those 1.5 eV. Within 1.5 eV of the Fermi level it is lowest (0.36) at +1.10 eV."]}, "run_times": {"this_property": ["Our DFT code, r²SCAN single point with density of states (6 atoms, 9×9×9 k-mesh, 17×17×17 k-mesh for the density of states, spin-polarised): 66 s on 4 vCPUs (AMD EPYC)."]}}